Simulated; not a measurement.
{"formula": "BaAuZn", "space_group": "C2/m", "property": "optical response and colour of a metal", "method": {"name": "r²SCAN", "program": "dft", "known_error": "In our tests on 21 metals, its reflectance near 633 nm missed the measured one by 4 percentage points in the median, but by 19 to 28 in copper, TiN and AuAl₂, and in an earlier test by 38 in VN."}, "notes": ["The spectrum is that of independent particles, without local fields or spin–orbit coupling. The free electrons' damping isn't calculated, but taken as 0.1 eV. The transitions between bands are smeared by 0.1 eV, and their lifetimes, which would smooth peaks and dips, are left out.", "A reflectance is a flat surface's at normal incidence, and the colour is that of its mirror reflection in daylight. They and ε are means over polarisations. The film is free-standing and has that mean ε, and the sunlight is AM1.5G. The sphere is far smaller than the wavelength, and a value for a range is a mean over photon energy.", "r²SCAN puts the filled d bands of Au too high, so any transitions from them begin too low, in a true metal by some tenths of an eV.", "The lowest plasmon is taken as the first energy at which ε₁ rises through zero with an ε₂ under 2, or under 5 if that zero is sharp. The strongest peak of energy loss can lie far higher."], "caution": "The crystal's structure or ground state is in some doubt; see the notes after the results.", "values": {"unscreened_plasma_energy_of_free_electrons_eV": 3.61, "least_unscreened_plasma_energy_over_polarisations_eV": 2.79, "polarisation_of_plasmon_and_onset": "in the direction in which the crystal conducts best", "lowest_plasmon_eV": 7.43, "interband_onset_eV": null, "reflectance_percent": {"450 nm": 53, "550 nm": 55, "633 nm": 58, "650 nm": 58}, "permittivity_at_633_nm": {"ε1": -5.9, "ε2": 13}, "interband_ε2": {"0.5 eV": 65, "0.75 eV": 45, "1 eV": 31, "1.25 eV": 26, "1.5 eV": 18, "2 eV": 12, "3 eV": 6.2, "5 eV": 4.5}, "plasmonic_quality_−ε1/ε2_at_633_nm": 0.46, "colour_CIELAB": {"L*": 79, "a*": 1, "b*": 2, "C*": 3}, "sunlight_absorbed_by_an_opaque_piece_percent": 39, "daylight_through_a_10_nm_film_percent": 36, "width_of_hyperbolic_range_eV": 0.0, "absorption_of_a_small_sphere_in_water_um2_per_um3": {"400 to 700 nm": 28, "700 to 1350 nm": 6.3}, "mean_interband_ε2_from_800_to_2500_nm": 35}, "structure": {"cell": {"a": 11.78, "b": 4.461, "c": 7.769, "beta": 126.34}, "sites": [["Ba", "4i", 0.0587, 0, 0.2972], ["Au", "4i", 0.3398, 0, 0.2905], ["Zn", "4i", 0.2944, 0, 0.9033]], "relaxed_in": "r²SCAN", "starting_structure": "a guess, made by putting other elements into a known structure and scaling its cell"}, "ground_state": {"method": "r²SCAN", "program": "dft", "energy_above_hull_meV_per_atom": 43, "magnetic_order": "none"}, "notes_on_the_results": {"notes": ["The free electrons' plasma energy is 3.61 eV (4.2 along b, 3.7 nearly perpendicular to the ab plane and 2.8 at 3° from a). The plasmon is given for light polarised in the direction in which the crystal conducts best. With the transitions between bands, the lowest plasmon lies at 7.43 eV, where that polarisation's ε₁ rises through zero and ε₂, with the free electrons' part, is 1.7.", "For light polarised in the direction in which the crystal conducts best, the ε₂ of the transitions between bands is already over 1 at 0.3 eV, the lowest energy that is looked at, so no onset is given. A clear window, in which it stays under 1 just above the plasmon, is looked for only where the plasmon lies under 5 eV.", "At 633 nm, by axis, ε is −10 + 13i nearly perpendicular to the bc plane, −6.7 + 13i along b and −1.1 + 13i at 9° from c. Depending on the polarisation, the reflectance runs from 48 to 66%, a contrast of 18 points.", "Between 0.5 and 5 eV, a small sphere of it in water absorbs with its most prominent peak at 3.92 eV, where its cross-section for each volume is 80 μm² per μm³ and ε is −1.9 + 3.4i for the polarisation that absorbs most. The sphere's plasmon needs ε₁ near −3.5 and a small ε₂.", "From 4.16 eV to 5.76 eV, ε₁ is negative for one polarisation and positive for another, and that is the widest of several such stretches. But to count as hyperbolic it has to be larger in size than ε₂ in both, and no such range is 0.05 eV wide. Within that stretch it comes nearest at 4.72 eV, where ε is −1.9 + 4.7i nearly perpendicular to the ab plane and 1.2 + 4.3i at 4° from a.", "The remaining notes are on the crystal's structure and ground state.", "The crystal's relaxation moved far from the starting structure.", "Another structure of this formula, one from OQMD in space group P6_3/mmc, lies 42 meV per atom below the crystal."]}, "run_times": {"this_property": ["r²SCAN single point with independent-particle optics (6 atoms, 400 k-points, 200-point k-mesh for the optics, 98 bands, k·p interpolation between the k-points): 2.8 min on 4 vCPUs (Intel Xeon)."]}}